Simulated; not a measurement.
{"formula": "La2ScRh4Sn3", "space_group": "P-4m2", "property": "optical response and colour of a metal", "method": {"name": "r²SCAN", "program": "dft", "known_error": "In our tests on 21 metals, its reflectance near 633 nm missed the measured one by 4 percentage points in the median, but by 19 to 28 in copper, TiN and AuAl₂, and in an earlier test by 38 in VN."}, "notes": ["The spectrum is that of independent particles, without local fields or spin–orbit coupling. The free electrons' damping isn't calculated, but taken as 0.1 eV. The transitions between bands are smeared by 0.1 eV, and their lifetimes, which would smooth peaks and dips, are left out.", "A reflectance is a flat surface's at normal incidence, and the colour is that of its mirror reflection in daylight. They and ε are means over polarisations. The film is free-standing and has that mean ε, and the sunlight is AM1.5G. The sphere is far smaller than the wavelength, and a value for a range is a mean over photon energy. The dip is the lowest clear local minimum from 390 to 750 nm, and its place is only rough.", "r²SCAN misplaces the f levels of La, so the transitions from or to them are unreliable.", "The lowest plasmon is taken as the first energy at which ε₁ rises through zero with an ε₂ under 2, or under 5 if that zero is sharp. The strongest peak of energy loss can lie far higher. Over 8 eV ε₁ often grazes zero, so the plasmon can be many eV wide, and another zero could have counted. Its energy hasn't been tested against measurement."], "structure": {"cell": {"a": 4.396, "c": 11.256}, "sites": [["La", "2g", 0, 0.5, 0.2583], ["Sc", "1a", 0, 0, 0], ["Rh", "1c", 0.5, 0.5, 0.5], ["Rh", "1d", 0, 0, 0.5], ["Rh", "2g", 0, 0.5, 0.8607], ["Sn", "1b", 0.5, 0.5, 0], ["Sn", "2g", 0, 0.5, 0.6265]], "relaxed_in": "r²SCAN", "starting_structure": "a calculated one from the Alexandria database"}, "values": {"unscreened_plasma_energy_of_free_electrons_eV": 3.13, "least_unscreened_plasma_energy_over_polarisations_eV": 2.45, "polarisation_of_plasmon_and_onset": "across c", "lowest_plasmon_eV": 13.27, "interband_onset_eV": null, "reflectance_percent": {"450 nm": 50, "550 nm": 50, "633 nm": 47, "650 nm": 46}, "permittivity_at_633_nm": {"ε1": 5.4, "ε2": 17}, "dip_in_reflectance": {"wavelength_nm": 670, "reflectance_percent": 46}, "interband_ε2": {"0.5 eV": 62, "0.75 eV": 38, "1 eV": 32, "1.25 eV": 21, "1.5 eV": 15, "2 eV": 17, "3 eV": 13, "5 eV": 7.3}, "colour_CIELAB": {"L*": 75, "a*": -1, "b*": -1, "C*": 1}, "sunlight_absorbed_by_an_opaque_piece_percent": 47, "daylight_through_a_10_nm_film_percent": 25, "width_of_hyperbolic_range_eV": 0.0, "absorption_of_a_small_sphere_in_water_um2_per_um3": {"400 to 700 nm": 15, "700 to 1350 nm": 6.8}, "mean_interband_ε2_from_800_to_2500_nm": 31}, "ground_state": {"method": "r²SCAN", "program": "dft", "energy_above_hull_meV_per_atom": 78, "magnetic_order": "none"}, "notes_on_the_results": {"notes": ["The free electrons' plasma energy is 3.13 eV (3.4 across c and 2.4 along c). The plasmon is given for light polarised across c, where the crystal conducts best. That polarisation's ε₁ first rises through zero at 1.32 eV, but with an ε₂ of 18 that is too damped to count as a plasmon. The lowest zero that is sharp, or has little loss, is the plasmon at 13.27 eV.", "For light polarised across c, the ε₂ of the transitions between bands is already over 1 at 0.3 eV, the lowest energy that is looked at, so no onset is given. A clear window, in which it stays under 1 just above the plasmon, is looked for only where the plasmon lies under 5 eV.", "At 633 nm, depending on the polarisation, it reflects 48% across c and 43% along c, a contrast of 5 points.", "The absorption of a small sphere of it in water has no strong, clear peak between 0.5 and 5 eV, but rises to 69 μm² per μm³ by 5 eV. The sphere's plasmon needs ε₁ near −3.5 and a small ε₂.", "From 5.67 eV to 6.25 eV, ε₁ is negative for one polarisation and positive for another, and that is the widest of several such stretches. But to count as hyperbolic it has to be larger in size than ε₂ in both, and no such range is 0.05 eV wide. Within that stretch it comes nearest at 5.80 eV, where ε is 0.41 + 5.5i across c and −2.3 + 5.0i along c."]}, "run_times": {"this_property": ["r²SCAN single point with independent-particle optics (10 atoms, 294 k-points, 147-point k-mesh for the optics, 185 bands, k·p interpolation between the k-points): 2.5 min on 4 vCPUs (Intel Xeon)."]}}